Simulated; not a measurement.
{"formula": "CsNa2Ca2F7", "space_group": "I4/mmm", "property": "Bader charges", "method": {"name": "r²SCAN, with Bader's analysis of the density", "program": "our DFT code", "known_error": "In our tests on over 100 crystals, our DFT code's and VASP's mean charges of an element differed by 0.01 e in the median, and by about 0.3 e at most, in perchlorates, where our DFT code's match a calculation with all the electrons."}, "notes": ["A Bader charge is not an oxidation state: in a salt it's usually smaller, and in an alloy it also counts how the atoms share the space.", "Our own script averages the atoms' charges, and gives any maximum of the density on a bond between two like atoms of a non-metal or metalloid to those atoms.", "The remaining notes are on the crystal's structure and ground state.", "The gap of a halide in r²SCAN is typically 25 to 35% too narrow, by our tests."], "values": {"mean_charges_e": {"Cs": 0.91, "Na": 0.9, "Ca": 1.66, "F": -0.86}, "mean_basin_volumes_Å3": {"Cs": 33.5, "Na": 8.1, "Ca": 11.5, "F": 17.2}}, "structure": {"cell": {"a": 4.513, "c": 19.023}, "sites": [["Cs", "2a", 0, 0, 0], ["Na", "4d", 0, 0.5, 0.25], ["Ca", "4e", 0, 0, 0.3827], ["F", "2b", 0, 0, 0.5], ["F", "4e", 0, 0, 0.2653], ["F", "8g", 0, 0.5, 0.1226]], "relaxed_in": "r²SCAN", "starting_structure": "a calculated one from the Alexandria database"}, "ground_state": {"method": "r²SCAN", "program": "our DFT code", "energy_above_hull_meV_per_atom": 42, "magnetic_order": "none"}, "run_times": {"this_property": ["Our DFT code, r²SCAN single point with Bader charges (12 atoms, 243 k-points): 12 s on 4 vCPUs (Intel Xeon)."]}}